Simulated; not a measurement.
{"formula": "La3BeVS7", "space_group": "P6_3", "property": "orbital make-up of the electronic states", "method": {"name": "r²SCAN, with Löwdin's projections of the states", "program": "our DFT code", "known_error": "In our tests on 61 crystals, our DFT code and VASP agreed within 0.05 eV on a centre and 1 point on a share nine times in ten, but another choice of orbitals often changes a share by 10 to 60% of itself, and typically moves a centre by 0.1 eV, or by 0.3 for an early metal's d and 0.7 for a metal's p."}, "notes": ["Our DFT code projects the states on free atoms' orbitals, made orthogonal by Löwdin's method, and our own script averages over energy, so counts and shares are approximate.", "A shell's centre is the mean energy of the middle 80% of its filled states, over all its element's atoms, and its marks are the means around their 10% and 90% points. Its count includes its share of the bonds, so a formally empty shell has one too.", "The shares of the highest filled and the lowest empty state are means over any states that are degenerate with them. Those within 0.3 eV can differ, since a flatter band nearby can outweigh that state.", "The rest of the states lies in shells that aren't named, such as most elements' outer s, or in no orbital, as between the atoms. Most metals' empty p shells aren't projected on, so their neighbours' counts and shares take in part of that weight.", "The d shell of La is wide enough to take in part of the neighbours' states, so its weight in the filled states can be too high.", "The f shell of La is empty in the free atom, so its count is mixed in from other states, and its weight in the filled states depends much on the projection.", "The remaining notes are on the crystal's structure and ground state.", "r²SCAN can choose the wrong magnetic order, or give one to a crystal that really has none."], "caution": "The crystal's structure or ground state is in some doubt; see the notes after the results.", "values": {"filled_shells": {"La 5d": {"electrons_per_atom": 1.7, "centre_eV": null, "lower_mark_eV": null, "upper_mark_eV": -1.2}, "La 4f": {"electrons_per_atom": 0.2, "centre_eV": -1.69, "lower_mark_eV": -4.0, "upper_mark_eV": -0.7}, "V 3d": {"electrons_per_atom": 3.7, "centre_eV": -2.05, "lower_mark_eV": -5.4, "upper_mark_eV": -0.2}, "S 3p": {"electrons_per_atom": 4.7, "centre_eV": -2.43, "lower_mark_eV": -4.3, "upper_mark_eV": -0.9}}, "shares_within_0.3_eV_of_the_valence_band_top_percent": {"V 3d": 61, "S 3p": 32, "La 5d": 4, "La 4f": 2, "the rest": 2}, "shares_within_0.3_eV_of_the_conduction_band_bottom_percent": {"V 3d": 66, "S 3p": 26, "La 5d": 4, "La 4f": 2, "the rest": 2}, "shares_of_the_highest_filled_state_percent": {"V 3d": 61, "S 3p": 32, "La 5d": 3, "La 4f": 2, "the rest": 2}, "shares_of_the_lowest_empty_state_percent": {"V 3d": 70, "S 3p": 22, "La 5d": 4, "La 4f": 1, "the rest": 2}, "other_spins_edge_below_the_valence_band_top_eV": 0.3, "other_spins_edge_above_the_conduction_band_bottom_eV": 0.51, "top_and_bottom_have_opposite_spins": false}, "structure": {"cell": {"a": 10.167, "c": 6.007}, "sites": [["La", "6c", 0.1419, 0.3908, 0], ["Be", "2b", "1/3", "2/3", 0.4137], ["V", "2a", 0, 0, 0.3001], ["S", "2b", "1/3", "2/3", 0.7634], ["S", "6c", 0.0799, 0.218, 0.5529], ["S", "6c", 0.1119, 0.5916, 0.2856]], "relaxed_in": "r²SCAN", "starting_structure": "a calculated one from the Materials Project"}, "ground_state": {"method": "r²SCAN", "program": "our DFT code", "energy_above_hull_meV_per_atom": 27, "magnetic_order": "ferromagnetic", "kind_of_order_is_decided_in_this_method": false}, "notes_on_the_results": {"notes": ["Part of La 5d lies far down, among the s bands, which pull its lower mark down to −12.0 eV, and can pull its centre too, which comes out at −3.67 eV, so neither is given as a value.", "Energies are from the valence-band top, and states are counted down to −12 eV, or −17 for La 5d, V 3d and S 3p. A shell may have gaps between its marks, so its centre is a mean and needn't be a level. Weight in a distant band can pull a mark far out, and the centre too.", "The remaining notes are on the crystal's structure and ground state.", "The magnetic order is undecided, since the lowest states are too close to rank with confidence.", "A distortion to a lower symmetry shifts atoms by up to 0.02 Å, which is averaged out in the structure that is given.", "Calculated moments can open a gap as narrow as this crystal's in one that is really a metal, as r²SCAN's do in TaSe₂, though a real gap may also be wider."]}, "run_times": {"this_property": ["Our DFT code, r²SCAN single point with density of states (24 atoms, 80 k-points, 441-point k-mesh for the density of states, spin-polarised): 12 min on 16 vCPUs (AMD EPYC)."]}}